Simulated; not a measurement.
{"formula": "Fe2CoAl", "space_group": "Immm", "property": "surface energy and work function", "of": {"face": "(0 1 1)", "termination": "half a plane of Al, with Fe at 0.94 Å beneath it as cut"}, "method": {"name": "r²SCAN on a slab", "program": "dft", "known_error": "In our r²SCAN tests on four faces of Fe and Ni, work functions were 0.25 to 1.0 eV too low, and Fe's mean surface energy matched measurement; other magnets' are untested."}, "notes": ["The slab was started in the crystal's magnetic order, and no other was tried at the face.", "The surface stress is rough: in our test on one face of a metal, it went from 0.8 to 1.9 N/m with the mesh and the thickness.", "The moments are sizes, for each element's outermost atoms, however deep those lie. Each is within a sphere whose radius is about 0.4 of its atom's shortest bond, so a change in that bond at the face changes the value by that alone.", "The cut leaves half of one plane on each side, and a face that ends in a whole plane can have very different values.", "The cut breaks 30.3 Fe–Al (2.59 to 2.78 Å), 15.1 Co–Al (2.47 Å) and 15.1 Fe–Fe (2.48 Å) bonds per nm², for the two new faces together.", "The slab is bare and stoichiometric. A learned potential (PET-OMat) chose its cut and starting positions, from which r²SCAN relaxed it. A reconstruction may have been missed, and no other thickness was tried.", "The remaining notes are on the crystal's structure and ground state.", "r²SCAN puts the magnetic metals Cr, Fe and Co too low in energy beside many of their compounds, so one that has been made can seem unstable, most of all where that element is among its competing phases.", "r²SCAN can give a metal moments that are too large, or that the real one lacks, and can choose the wrong order."], "values": {"surface_energy_J_per_m2": 2.45, "work_function_eV": 4.27, "tensile_surface_stress_averaged_over_directions_N_per_m": 2.4, "outer_atoms_move_out_from_slab_middle_A": {"Al": -0.11}, "moment_within_spheres_of_topmost_atoms_μB": {"Fe": 3.03, "Co": {"least": 1.53, "greatest": 1.93}}, "their_moment_within_spheres_in_the_crystal_μB": {"Fe": 2.7, "Co": 1.55}}, "structure": {"cell": {"a": 2.912, "b": 3.996, "c": 8.152}, "sites": [["Fe", "4i", 0, 0, 0.2376], ["Co", "2b", 0, 0.5, 0.5], ["Al", "2d", 0.5, 0, 0.5]], "relaxed_in": "r²SCAN", "starting_structure": "a calculated one from the Alexandria database", "slab": {"atoms": 24, "thickness_A": 10.8, "surface_cell": {"a": 2.91, "b": 9.08, "gamma": 90.0}}}, "ground_state": {"method": "r²SCAN", "program": "dft", "energy_above_hull_meV_per_atom": 51, "magnetic_order": "ferromagnetic"}, "notes_on_the_results": {"notes": ["Another cut of this face gives 2.49 J/m², as the mean of its two sides."]}, "run_times": {"this_property": ["The learned potential PET-OMat, first guess at the structure, which DFT may not use (4 atoms): 8 s on 4 vCPUs (AMD EPYC).", "The learned potential PET-OMat, screening and relaxations of candidate slabs, 3 runs (at most 96 atoms): from 27 s (1 face) to 94 s (13 faces) on 16 vCPUs (AMD EPYC), summing to 2.5 min.", "r²SCAN relaxation in a fixed cell (24 atoms, 64 k-points, spin-polarised, cell with vacuum, 5 steps): 5 s on one H100 GPU.", "r²SCAN relaxation in a fixed cell, 2 runs (12 atoms, spin-polarised, cell with vacuum): 82 s (130 k-points, 5 steps) and 3.1 min (104 k-points, 4 steps) on 4 vCPUs.", "r²SCAN relaxation in a fixed cell (24 atoms, 52 k-points, spin-polarised, cell with vacuum, 6 steps): 77 s on 16 vCPUs (AMD EPYC).", "r²SCAN single point, 4 runs (spin-polarised): from 22 s (4 atoms, 4,256 k-points) to 1.7 min (24 atoms, 132 k-points, cell with vacuum) on 16 vCPUs, summing to 3.8 min.", "r²SCAN single point, 4 runs (spin-polarised): from 35 s (4 atoms, 19×19×19 k-mesh) to 3.1 min (12 atoms, 266 k-points, cell with vacuum) on 4 vCPUs, summing to 7.9 min.", "Together these used 2.8 vCPU-hours and 5 s of an H100.", "These runs were for 4 cuts of its faces together."]}}